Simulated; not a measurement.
{"title": "Electromigration barriers: the Al vacancy on Al(111)", "crystal": {"formula": "Al", "structure": "fcc", "space group": "Fm-3m (225)", "r²SCAN conventional cell's edges in Å, and its angles": [3.995, 3.995, 3.995, 90.0, 90.0, 90.0]}, "face": "An ideal cut, bare and relaxed, with no search for a reconstruction. Of the 3 densest lattice planes that were compared, this has the lowest r²SCAN surface energy, as the mean of a cut's two sides.", "method": "Plane-wave PAW DFT, in a periodic slab of 80 atoms, 9.3 Å thick, with its lowest layers held, about 15 Å of vacuum and a dipole correction, at the perfect crystal's lattice at 0 K, with no spin–orbit coupling or zero-point energy. The learned potential PET-MAD proposed the starting structures, and gives none of the values. Structures and vibrations are r²SCAN's, without spin, with 0.25 eV of Gaussian smearing and k-points about 0.19 Å⁻¹ apart. Energies are single points on an interpolated mesh that is twice as fine, extrapolated from 0.15 eV of smearing to none, each with a search for lower electronic and magnetic states at 0.32 Å⁻¹. PBEsol and RPBE take those structures, scaled to their own volumes of the crystal. The smooth cutoff's middle is 360 eV in r²SCAN and 360 eV in the others.", "lab_check": "This method missed its lab check. The main method differed from 11 measured barriers of a metal's own adatom, on faces of Al, Cu, Ir, Rh and W, by 22% on average (9 too high), and gave no value for 1 more. Our limit for passing is 20%. Vacancies, formation energies and compounds' faces are unchecked.", "our_tests": "In r²SCAN, on pure metals, larger slabs moved 47 defects' easiest barriers on average by 5% of their mean size (0.29 eV at most, and 8 by over 10%), their formation energies by 10% (0.22 eV, and 22), and 39 activation energies by 4% (0.28 eV, and 7). Denser k-points moved barriers and activation energies by under 1% on average, and δD's prefactor by up to twofold. Compounds' faces weren't tested so. A search can miss a lower form or route. ", "about": "As this defect travels it carries 1 Al atom the other way. A migration barrier is the highest saddle of the lowest route found on which the defect advances without end, over the lowest form that has the same atoms, which needn't lie on that route. How much it carries depends on its number too, so the activation energy adds its formation energy, with atoms taken from or given to the bulk. δD is its number per area in equilibrium, with its vibrations' entropy, times its diffusion coefficient and an atom's volume, on a terrace with no steps or thermal expansion. Neither δD nor the activation energy is given where it forms for under 0.15 eV in this slab, since a face with so cheap a defect wouldn't stay as it was cut. Rates are from classical harmonic transition-state theory, with the forms in equilibrium with each other, and are poor for barriers under about 0.15 eV. All methods use r²SCAN's vibrations of all the free atoms, in which any mode under 0.7 THz counts as that, but for a saddle's unstable one. Diffusion is that of a walk on the listed hops. A hop with no prefactor of its own takes that of r²SCAN's limiting one, and a form with no vibrations of its own takes the entropy of r²SCAN's lowest. The walk's count of parallel paths can be threefold off. The temperatures stand for a working chip, an accelerated test and the hottest step in making its wiring, at zero pressure. The current's force isn't calculated here. Lengths are in Å, volumes in Å³, charges in e and moments in μB. Bader charges are rough, and are left out where the program found their basins unstable.", "search": {"about": "The potential tried hops of near atoms into an empty site, and of two in a chain where one alone fell back. The defect had to stay within about 5 Å across, with at most three further misplaced atoms or empty sites, and no deeper than 1.6 Å. It sought no saddle over 7 eV. r²SCAN screened the likely hops by single points, and refined the lowest routes by climbing-image elastic bands.", "on the potential": {"forms": 1, "elastic bands": 3}, "in r²SCAN": {"single points": 3, "relaxations": 1, "elastic bands": 1}}, "formation energy of its lowest form, eV": {"r²SCAN": 0.64, "PBEsol": 0.64, "RPBE": 0.54, "spread": "0.10 eV, or 16% of their mean size"}, "supercell": [[-5.6496, 9.7854, 0.0], [-11.2992, 0.0, 0.0], [0.0, 0.0, 24.0]], "top layers of the clean face, in r²SCAN": {"Al": {}}, "forms, with energies over each method's lowest": [{"form": 1, "energy, eV": {"r²SCAN": 0.0, "PBEsol": 0.0, "RPBE": 0.0}, "in r²SCAN": {"parts": [{"part": "Al vacancy", "site's depth under the top": 0.0, "neighbours": {"Al": "6 at 2.82, 3 at 2.84"}, "neighbours in the perfect cell": {"Al": "6 at 2.82, 3 at 2.86"}}], "structure": {"elements, in order": "Al79", "positions": [[-11.2992, 8.1545, 6.5], [-12.7116, 7.3391, 8.8064], [-9.8868, 5.7082, 6.5], [-11.2992, 4.8927, 8.8064], [-8.4744, 8.1545, 6.5], [-9.8868, 7.3391, 8.8064], [-8.4744, 3.2618, 6.5], [-9.8868, 2.4464, 8.8064], [-7.062, 5.7082, 6.5], [-8.4744, 4.8927, 8.8064], [-5.6496, 8.1545, 6.5], [-7.062, 7.3391, 8.8064], [-7.062, 0.8155, 6.5], [-8.4744, 0.0, 8.8064], [-5.6496, 3.2618, 6.5], [-7.062, 2.4464, 8.8064], [-4.2372, 5.7082, 6.5], [-5.6496, 4.8927, 8.8064], [-14.124, 8.1545, 6.5], [-4.2372, 7.3391, 8.8064], [-4.2372, 0.8155, 6.5], [-5.6496, 0.0, 8.8064], [-2.8248, 3.2618, 6.5], [-4.2372, 2.4464, 8.8064], [-12.7116, 5.7082, 6.5], [-2.8248, 4.8927, 8.8064], [-1.4124, 0.8155, 6.5], [-2.8248, 0.0, 8.8064], [-11.2992, 3.2618, 6.5], [-1.4124, 2.4464, 8.8064], [-9.8868, 0.8155, 6.5], [0.0, 0.0, 8.8064], [-9.8939, 8.9658, 11.1334], [-11.3201, 8.1423, 13.4616], [-8.4743, 6.5258, 11.1219], [-9.8855, 5.7073, 13.4325], [-11.3072, 4.8991, 15.7617], [-7.062, 8.9675, 11.1137], [-8.4742, 8.157, 13.4343], [-9.8966, 7.3432, 15.7621], [-7.0619, 4.0772, 11.1101], [-8.473, 3.2618, 13.4256], [-9.8834, 2.4479, 15.7658], [-5.6498, 6.5259, 11.1218], [-7.0621, 5.7069, 13.4255], [-8.4692, 4.8896, 15.7663], [-15.5293, 8.9657, 11.1336], [-5.6501, 8.1568, 13.4342], [-7.0619, 7.3354, 15.7658], [-5.6473, 1.6299, 11.1218], [-7.0617, 0.8163, 13.4325], [-8.4733, -0.0114, 15.7622], [-4.2351, 4.0759, 11.1218], [-5.6501, 3.2623, 13.4256], [-7.0616, 2.4517, 15.7662], [-14.128, 6.5214, 11.117], [-4.2381, 5.7074, 13.4322], [-5.6542, 4.8895, 15.7663], [-12.7115, 8.9744, 11.117], [-14.1029, 8.1422, 13.4613], [-4.2272, 7.3429, 15.7613], [-2.8268, 1.6321, 11.1139], [-4.2347, 0.8147, 13.4343], [-5.6509, -0.0108, 15.7619], [-12.7115, 4.0855, 11.1334], [-2.8223, 3.2603, 13.4344], [-4.2399, 2.4479, 15.7654], [-11.2951, 6.5213, 11.1171], [-12.7113, 5.7321, 13.4615], [-2.8156, 4.899, 15.7624], [-11.297, 1.6319, 11.1138], [-1.4122, 0.8153, 13.41], [-2.8098, 0.0086, 15.7495], [-9.8886, 4.0758, 11.1219], [-11.3006, 3.26, 13.4342], [-1.412, 2.4288, 15.7497], [-8.4763, 1.6297, 11.1218], [-9.8889, 0.814, 13.4344], [-0.0149, 0.0083, 15.7496]]}}}], "hops, with energies likewise": [{"hop": 1, "from form": 1, "to form": 1, "moves": ["Al goes 2.8 Å, from Al's site to Al's site"], "saddle, eV": {"r²SCAN": 0.6, "PBEsol": 0.51, "RPBE": 0.49}, "r²SCAN Vineyard prefactor from form 1, THz": 8.3}], "directions": {"in any direction": {"the hops in one period of r²SCAN's route, each in some orientation and sense": [1], "limiting hop": {"r²SCAN": 1, "PBEsol": 1, "RPBE": 1}, "migration barrier, eV": {"r²SCAN": 0.6, "PBEsol": 0.51, "RPBE": 0.49, "spread": "0.11 eV, or 21% of their mean size"}, "rates": {"r²SCAN unstable mode, i THz": 3.1, "r²SCAN Vineyard prefactor from form 1, in the fixed cell, THz": 8.3, "log10 of the passages over one such saddle each way, per second, over the number of defects in the lowest form": {"100 °C": {"r²SCAN": 4.9, "PBEsol": 6.0, "RPBE": 6.4, "spread": 1.5}, "300 °C": {"r²SCAN": 7.7, "PBEsol": 8.4, "RPBE": 8.7, "spread": 1.0}, "400 °C": {"r²SCAN": 8.5, "PBEsol": 9.1, "RPBE": 9.3, "spread": 0.8}}}, "log10 of the defect's own diffusion coefficient at 300 °C, in cm²/s": {"r²SCAN": -7.2, "PBEsol": -6.5, "RPBE": -6.3}, "limiting saddle, in r²SCAN": {"moving atoms": [{"element": "Al", "off the straight line": 0.15, "neighbours": {"Al": "1 at 2.56, 1 at 2.63, 1 at 2.64, 2 at 3.00"}}], "structure": {"elements, in order": "Al79", "positions": [[-11.2992, 8.1545, 6.5], [-12.7116, 7.3391, 8.8064], [-9.8868, 5.7082, 6.5], [-11.2992, 4.8927, 8.8064], [-8.4744, 8.1545, 6.5], [-9.8868, 7.3391, 8.8064], [-8.4744, 3.2618, 6.5], [-9.8868, 2.4464, 8.8064], [-7.062, 5.7082, 6.5], [-8.4744, 4.8927, 8.8064], [-5.6496, 8.1545, 6.5], [-7.062, 7.3391, 8.8064], [-7.062, 0.8155, 6.5], [-8.4744, 0.0, 8.8064], [-5.6496, 3.2618, 6.5], [-7.062, 2.4464, 8.8064], [-4.2372, 5.7082, 6.5], [-5.6496, 4.8927, 8.8064], [-14.124, 8.1545, 6.5], [-4.2372, 7.3391, 8.8064], [-4.2372, 0.8155, 6.5], [-5.6496, 0.0, 8.8064], [-2.8248, 3.2618, 6.5], [-4.2372, 2.4464, 8.8064], [-12.7116, 5.7082, 6.5], [-2.8248, 4.8927, 8.8064], [-1.4124, 0.8155, 6.5], [-2.8248, 0.0, 8.8064], [-11.2992, 3.2618, 6.5], [-1.4124, 2.4464, 8.8064], [-9.8868, 0.8155, 6.5], [0.0, 0.0, 8.8064], [-9.8907, 8.9623, 11.1432], [-11.3134, 8.1173, 13.5277], [-8.483, 6.5241, 11.1432], [-9.9262, 5.7145, 13.5277], [-11.8823, 6.1869, 15.7501], [-7.0557, 8.9736, 11.1169], [-8.4561, 8.1651, 13.4501], [-9.6681, 7.4653, 15.8748], [-7.064, 4.0814, 11.1185], [-8.4712, 3.2766, 13.4353], [-9.8684, 2.4629, 15.7649], [-5.655, 6.5293, 11.1152], [-7.0699, 5.7188, 13.4371], [-8.4594, 4.908, 15.7853], [-15.5223, 8.9776, 11.1281], [-5.6323, 8.165, 13.4184], [-6.9575, 7.3595, 15.771], [-5.6471, 1.6272, 11.1185], [-7.0476, 0.8109, 13.4352], [-8.4509, 0.0079, 15.7649], [-4.2378, 4.077, 11.1214], [-5.6478, 3.2628, 13.4211], [-7.0492, 2.4537, 15.7645], [-14.137, 6.53, 11.0947], [-4.2519, 5.7166, 13.4228], [-5.6516, 4.8864, 15.7605], [-12.7003, 8.9673, 11.1293], [-14.1023, 8.1477, 13.4511], [-4.1771, 7.3565, 15.7497], [-2.8226, 1.6235, 11.1152], [-4.2319, 0.8033, 13.4371], [-5.6288, 0.0053, 15.7853], [-12.7126, 4.0629, 11.0947], [-2.8249, 3.2448, 13.4228], [-4.2436, 2.4479, 15.7605], [-11.2835, 6.5327, 11.1207], [-12.7575, 5.6817, 13.3228], [-2.8735, 4.8647, 15.7473], [-11.2856, 1.6393, 11.1281], [-1.3947, 0.8252, 13.4184], [-2.7548, 0.0804, 15.771], [-9.8835, 4.0885, 11.1293], [-11.2944, 3.2841, 13.4511], [-1.3673, 2.4898, 15.7497], [-8.4705, 1.6332, 11.1255], [-9.8752, 0.8222, 13.4338], [0.022, 0.0128, 15.7473]]}}}}, "repeated in a wider and thicker slab of 150 sites, with no vibrations": {"formation energy, eV": {"r²SCAN": 0.52, "PBEsol": 0.53, "RPBE": 0.44}, "migration barrier, eV": {"in any direction": {"r²SCAN": 0.59, "PBEsol": 0.51, "RPBE": 0.48}}}, "for reference, copper's vacancy on (111), calculated alike": {"migration barrier, eV": {"r²SCAN": 0.74, "PBEsol": 0.75, "RPBE": 0.63}, "activation energy, with its formation, eV": {"r²SCAN": 1.61, "PBEsol": 1.68, "RPBE": 1.35}}, "run_times": ["r²SCAN relaxation of the crystal, and its stresses in each functional, in the DFT code (1 atoms): 11 s on 16 vCPUs (AMD EPYC).", "r²SCAN relaxation of the clean face in the DFT code, 2 runs (5 to 6 atoms): 4 to 5 s each on 16 vCPUs (AMD EPYC).", "r²SCAN relaxation, 3 runs (80 to 150 atoms): 7 to 9 s each on one H200.", "r²SCAN single point, with a search for lower electronic states, in the DFT code, 6 runs (79 to 150 atoms): 10 to 21 s each on one H200.", "PBEsol single point, with a search for lower electronic states, in the DFT code, 4 runs (80 to 150 atoms): 13 to 17 s each on one H200.", "RPBE single point, with a search for lower electronic states, in the DFT code, 6 runs (79 to 150 atoms): 10 to 22 s each on one H200.", "r²SCAN vibrations in the DFT code, 2 runs (79 to 80 atoms): 11 to 42 s each on one H200.", "search for forms and paths on a learned potential, 2 runs (79 to 149 atoms): 63 to 137 s each on 16 vCPUs (Intel Xeon).", "r²SCAN single points on proposed structures in the DFT code, 2 runs (79 to 149 atoms): 27 to 43 s each on 16 vCPUs (AMD EPYC).", "r²SCAN relaxation (79 atoms): 23 s on 16 vCPUs (AMD EPYC).", "r²SCAN climbing-image elastic band in the DFT code, 2 runs (79 to 149 atoms): 17 to 18 s each on one H200.", "PBEsol single point, with a search for lower electronic states, in the DFT code, 2 runs (79 atoms): 10 to 11 s each on one H100.", "r²SCAN vibrations in the DFT code (79 atoms): 77 s on one H100."]}